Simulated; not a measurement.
{"subject": "A step of wet etching: the Ge–O bond of GeCl(OH)₂–OGeH₃, attacked in water by HF with H₃O⁺, with 3 further water molecules", "context": "The cluster is a free molecule that stands for one site of GeO₂, with no lattice to hold it. The etchant is met in acidified HF. Clusters and etchants are crossed systematically, so this needn't be a workable etch, and one step's rate isn't a film's etch rate.", "cluster_smiles": "[OH][Ge:1]([OH])([Cl])[O:2][GeH3]", "etchant_smiles": "[FH:3].[OH3+]", "numbered_atoms": "1 is the centre, 2 leaves it, and 3 or an atom like it attacks. Protons on N, O, S and halogens are free to move, so the names are of the starting forms.", "total_charge": 1, "method": {"search": "A learned potential (OrbMol-v2), with a correction for the solvent that we fitted to DFT, searched at random for the complexes, intermediates and saddles, with protons passing directly or by way of the other molecules. It kept only paths on which the named etchant breaks the named bond, though a water may bind the centre too, and which leave the cluster's other bonds whole. So an attack by another of the molecules, on another bond or on a capping group may be faster. Most of that search ran on a quicker network that we taught to copy the potential, which then refined the lowest. All structures are closed shells, so no path by way of radicals, or of the solid's own electrons and holes, was searched.", "structures_and_vibrations": "B3LYP-D4 in PySCF, in a C-PCM continuum of water with SMD's radii (but at least 2 Å for metals), then converged the lowest candidates, followed each saddle downhill to both its ends by relaxations in short steps, and gave the vibrations, by differences of its forces. Its basis is def2-SVP on H to F, and def2-TZVP on heavier atoms without the main groups' f functions, with diffuse functions on N, chalcogens and halogens. Every structure, vibration and energy here is from DFT or beyond. ", "energies": "Final energies are single points by PySCF, in the def2-TZVPD basis with density fitting, in SMD's continuum of water at 25 °C, with SMD18's radii for Br and I and at least 2 Å for each metal. Elements past Kr have def2's scalar-relativistic core potentials, and there is no other relativity, no spin–orbit coupling and no counterpoise correction. The second continuum is C-PCM, with 1.2 times the van der Waals radii (1.32 Å for H, and at least 2.4 Å for metals) and no surface tensions. The values in a vacuum are on the same structures. There most ions with two or more negative charges don't bind their last electrons, which only the basis holds in. CCSD(T) is a composite estimate of its basis limit in a vacuum, with ωB97M-V's solvation energy added: Hartree–Fock in quadruple zeta, MP2's correlation extrapolated from triple and quadruple zeta (both by PySCF), and Psi4's DLPNO-CCSD(T) less its local MP2 in triple zeta, with its normal cut-offs, but for a tight one on pairs and looser ones on triples. The bases are jun-cc-pV(n+d)Z for H, B to F and Al to Cl, cc-pwCVnZ for the d block, and aug-cc-pwCVnZ less its highest diffuse shell for the heavier p block, with core potentials from Cu on. The d block's outer cores and the heavier p block's d shells are correlated, and other cores are frozen. On 14 small reactions of ours, the local approximation was 0.014 eV (0.6% of their mean size) from canonical CCSD(T) on average, and at most 0.04 eV (3%), and bound every complex a little too weakly.", "charges_and_bond_orders": "Charges, Wiberg's bond orders (both in intrinsic atomic orbitals) and frontier levels are ωB97M-V's in SMD. Atoms are numbered by their lines in that point's own structure, and angles are in degrees.", "free_energies": "A free energy adds to each method's energy the zero-point and thermal terms of a rigid rotor and harmonic oscillator, with Grimme's free-rotor entropy for soft modes, at 1 mol/L. Each state is the lowest arrangement that was found for it, with no symmetry number or entropy of conformers, so values are for one bond. Changes of conformer and of hydrogen bonds, the moves of protons away from an intermediate's centre or within the reactants' and products' complexes, and a metal's uptake of water are all taken to be fast.", "barriers_and_rates": "The barrier is the largest rise in free energy along the path, from the separate reactants, their complex, or any intermediate that is reached before that rise's top. B3LYP-D4, with estimated thermal terms, judges which minima off the path are so reached. But where such a minimum seemed deep enough to raise the barrier, and its way in lay within about 30 kJ/mol of that top, ωB97M-V at 25 °C settles it for all methods. Every method's barrier is along the path that is lowest by ωB97M-V, which needn't be its own lowest. Rates are Eyring's, with no tunnelling or recrossing. The continuum is that of pure water at 25 °C at every temperature, which is a rough stand-in for a hot or concentrated bath, and its own entropy is counted in the energy. Bringing molecules together costs a gas's entropy here, so a barrier from the separate reactants probably grows too fast with temperature, by roughly 15 kJ/mol in 100 K, and these rates give no reliable activation energy."}, "known_errors": "These calculations missed their check against measurements, in every method. On 31 measured rates of molecules in water, ωB97M-V's barriers are 13 kJ/mol (17%) off on average, which is over a hundredfold in rate. It orders 49 of 53 clearly different pairs of molecules' rates rightly, but its differences are about as far off as the measured ones are large. Against 19 etch rates of Si, Ge and their compounds, each taken as one site's barrier, it's 27 kJ/mol (30%) off, and orders only 16 of 21 clear pairs rightly, so it doesn't predict selectivities. Its 22 activation energies are 30 kJ/mol (51%) too low on average. No molecule tested an oxidation, fluoride's attack on Si, or any bond of Si or Ge but Si–O, and nothing tested HfO₂, ZrO₂, a low-k film or any III–V compound but AlN. In our own tests, three new searches in place of the one, with an earlier and less thorough way of following them up, moved 102 barriers by 4 kJ/mol (6%) on average, 13 of them by over 10, and by at most 26. Converging and vibrating the structures again in a triple-zeta basis on every atom moved 21 smaller cases' barriers by 1.2 kJ/mol (1.4%) on average, and by at most 4. The forces leave out the grid's response. Adding it, on a finer grid, moved 34 structures' free energies by 0.3 kJ/mol on average (0.4% of a typical barrier), and by at most 3.", "separate_reactants": {"about": "The zero of every level is the cluster alone at 1 mol/L, and the etchant together with its waters at 1 mol/L, each in the continuum. That leaves out the coming together of HF and H₃O⁺ from a dilute bath, whose free energy is +21 kJ/mol by ωB97M-V at 1 mol/L, from three waters round each.", "cluster": {"centre": "Ge2", "centre's_charge": 1.62, "centre's_neighbours": [{"atoms": "Ge2–O5", "group": "O(Ge), which leaves", "length_ang": 1.748, "bond_order": 0.82, "charge": -0.94, "hydrogen_bonds_accepted": 0}, {"atoms": "Ge2–O1", "group": "OH", "length_ang": 1.77, "bond_order": 0.79, "charge": -0.86, "hydrogen_bonds_accepted": 0, "angle_from_the_leaving_atom": 114}, {"atoms": "Ge2–O3", "group": "OH", "length_ang": 1.767, "bond_order": 0.79, "charge": -0.86, "hydrogen_bonds_accepted": 0, "angle_from_the_leaving_atom": 112}, {"atoms": "Ge2–Cl4", "group": "Cl", "length_ang": 2.179, "bond_order": 0.82, "charge": -0.36, "hydrogen_bonds_accepted": 0, "angle_from_the_leaving_atom": 109}], "highest_filled_eV": -10.974, "lowest_empty_eV": 0.401}, "etchant_with_its_waters": {"molecules": "HF + H₃O⁺ + 3 H₂O", "highest_filled_eV": -12.274, "imaginary_modes_counted_as_real_per_cm": ["30i"]}}, "mechanism": "associative: the centre takes a new group, and the bond breaks afterwards", "lowest_path_found": [{"point": "the reactants' complex", "molecules": "Ge₂H₅O₃Cl + HF + H₃O⁺ + 3 H₂O", "free_energy_at_25_C_kJ_per_mol": {"ωB97M-V": 19.3, "PBE0-D3(BJ)": 16.6, "r²SCAN-D4": 17.2, "LC-ωPBE-D3(BJ)": 21.7, "ωB97M-V in C-PCM": 29.3}, "energy_without_thermal_terms_by_ωB97M-V_kJ_per_mol": -48.1, "centre": "Ge2", "centre's_charge": 1.62, "centre's_neighbours": [{"atoms": "Ge2–O5", "group": "O(Ge), which leaves", "length_ang": 1.758, "bond_order": 0.78, "charge": -0.89, "hydrogen_bonds_accepted": 1}, {"atoms": "Ge2–O1", "group": "OH", "length_ang": 1.772, "bond_order": 0.79, "charge": -0.83, "hydrogen_bonds_accepted": 1, "angle_from_the_leaving_atom": 110}, {"atoms": "Ge2–O3", "group": "OH", "length_ang": 1.781, "bond_order": 0.75, "charge": -0.82, "hydrogen_bonds_accepted": 1, "angle_from_the_leaving_atom": 105}, {"atoms": "Ge2–Cl4", "group": "Cl", "length_ang": 2.151, "bond_order": 0.89, "charge": -0.31, "hydrogen_bonds_accepted": 0, "angle_from_the_leaving_atom": 111}]}, {"point": "saddle 1", "what": "Between the two ends of its descents, Ge2–F7 forms and H22 moves from F7 to O8.", "unstable_mode_per_cm": "160i", "that_mode_mostly_changes": ["Ge2–F7", "F7–H22", "O8–H22"], "free_energy_at_25_C_kJ_per_mol": {"ωB97M-V": 37.6, "PBE0-D3(BJ)": 41.3, "r²SCAN-D4": 35.3, "LC-ωPBE-D3(BJ)": 44.5, "ωB97M-V in C-PCM": 49.5}, "energy_without_thermal_terms_by_ωB97M-V_kJ_per_mol": -36.7, "centre": "Ge2", "centre's_charge": 1.61, "centre's_neighbours": [{"atoms": "Ge2–O5", "group": "O(Ge), which leaves", "length_ang": 1.764, "bond_order": 0.77, "charge": -0.9, "hydrogen_bonds_accepted": 1}, {"atoms": "Ge2–O1", "group": "OH", "length_ang": 1.797, "bond_order": 0.72, "charge": -0.8, "hydrogen_bonds_accepted": 1, "angle_from_the_leaving_atom": 115}, {"atoms": "Ge2–O3", "group": "OH", "length_ang": 1.774, "bond_order": 0.79, "charge": -0.85, "hydrogen_bonds_accepted": 0, "angle_from_the_leaving_atom": 118}, {"atoms": "Ge2–Cl4", "group": "Cl", "length_ang": 2.195, "bond_order": 0.8, "charge": -0.39, "hydrogen_bonds_accepted": 0, "angle_from_the_leaving_atom": 103}, {"atoms": "Ge2–F7", "group": "F", "length_ang": 2.4, "bond_order": 0.15, "charge": -0.61, "hydrogen_bonds_accepted": 1, "angle_from_the_leaving_atom": 84}], "other_changing_bonds": [{"atoms": "F7–H22", "length_ang": 1.198, "bond_order": 0.36}, {"atoms": "O8–H22", "length_ang": 1.158, "bond_order": 0.47}]}, {"point": "intermediate 1", "what": "an adduct", "molecules": "Ge₂H₅O₃ClF⁻ + 2 H₃O⁺ + 2 H₂O", "free_energy_at_25_C_kJ_per_mol": {"ωB97M-V": 20.5, "PBE0-D3(BJ)": 25.3, "r²SCAN-D4": 17.4, "LC-ωPBE-D3(BJ)": 29.9, "ωB97M-V in C-PCM": 34.1}, "energy_without_thermal_terms_by_ωB97M-V_kJ_per_mol": -64.0, "centre": "Ge2", "centre's_charge": 1.66, "centre's_neighbours": [{"atoms": "Ge2–O5", "group": "O(Ge), which leaves", "length_ang": 1.795, "bond_order": 0.7, "charge": -0.89, "hydrogen_bonds_accepted": 1}, {"atoms": "Ge2–O1", "group": "OH", "length_ang": 1.818, "bond_order": 0.68, "charge": -0.8, "hydrogen_bonds_accepted": 1, "angle_from_the_leaving_atom": 117}, {"atoms": "Ge2–O3", "group": "OH", "length_ang": 1.789, "bond_order": 0.76, "charge": -0.86, "hydrogen_bonds_accepted": 0, "angle_from_the_leaving_atom": 120}, {"atoms": "Ge2–Cl4", "group": "Cl", "length_ang": 2.376, "bond_order": 0.57, "charge": -0.52, "hydrogen_bonds_accepted": 0, "angle_from_the_leaving_atom": 93}, {"atoms": "Ge2–F7", "group": "F", "length_ang": 1.851, "bond_order": 0.48, "charge": -0.6, "hydrogen_bonds_accepted": 1, "angle_from_the_leaving_atom": 91}]}, {"point": "saddle 2", "what": "Between the two ends of its descents, H17 moves from O8 to O5.", "unstable_mode_per_cm": "480i", "that_mode_mostly_changes": ["O5–H17", "O8–H17"], "free_energy_at_25_C_kJ_per_mol": {"ωB97M-V": 14.4, "PBE0-D3(BJ)": 19.2, "r²SCAN-D4": 10.3, "LC-ωPBE-D3(BJ)": 21.1, "ωB97M-V in C-PCM": 19.9}, "energy_without_thermal_terms_by_ωB97M-V_kJ_per_mol": -54.0, "note": "By ωB97M-V, with the thermal terms, it lies under a neighbouring minimum, and so is no barrier from that side.", "centre": "Ge2", "centre's_charge": 1.65, "centre's_neighbours": [{"atoms": "Ge2–O5", "group": "O(Ge), which leaves", "length_ang": 1.824, "bond_order": 0.64, "charge": -0.83, "hydrogen_bonds_accepted": 1}, {"atoms": "Ge2–O1", "group": "OH", "length_ang": 1.789, "bond_order": 0.77, "charge": -0.86, "hydrogen_bonds_accepted": 0, "angle_from_the_leaving_atom": 120}, {"atoms": "Ge2–O3", "group": "OH", "length_ang": 1.813, "bond_order": 0.69, "charge": -0.81, "hydrogen_bonds_accepted": 1, "angle_from_the_leaving_atom": 116}, {"atoms": "Ge2–Cl4", "group": "Cl", "length_ang": 2.313, "bond_order": 0.64, "charge": -0.47, "hydrogen_bonds_accepted": 0, "angle_from_the_leaving_atom": 93}, {"atoms": "Ge2–F7", "group": "F", "length_ang": 1.863, "bond_order": 0.47, "charge": -0.61, "hydrogen_bonds_accepted": 1, "angle_from_the_leaving_atom": 88}], "other_changing_bonds": [{"atoms": "O5–H17", "length_ang": 1.217, "bond_order": 0.4}, {"atoms": "O8–H17", "length_ang": 1.197, "bond_order": 0.42}]}, {"point": "intermediate 2", "what": "an adduct", "molecules": "Ge₂H₆O₃ClF + H₃O⁺ + 3 H₂O", "free_energy_at_25_C_kJ_per_mol": {"ωB97M-V": -1.8, "PBE0-D3(BJ)": 7.3, "r²SCAN-D4": 1.7, "LC-ωPBE-D3(BJ)": 5.0, "ωB97M-V in C-PCM": -0.8}, "energy_without_thermal_terms_by_ωB97M-V_kJ_per_mol": -77.6, "centre": "Ge2", "centre's_charge": 1.63, "centre's_neighbours": [{"atoms": "Ge2–O5", "group": "OH(Ge), which leaves", "length_ang": 1.954, "bond_order": 0.45, "charge": -0.77, "hydrogen_bonds_accepted": 0}, {"atoms": "Ge2–O1", "group": "OH", "length_ang": 1.805, "bond_order": 0.7, "charge": -0.81, "hydrogen_bonds_accepted": 1, "angle_from_the_leaving_atom": 86}, {"atoms": "Ge2–O3", "group": "OH", "length_ang": 1.796, "bond_order": 0.72, "charge": -0.82, "hydrogen_bonds_accepted": 1, "angle_from_the_leaving_atom": 85}, {"atoms": "Ge2–Cl4", "group": "Cl", "length_ang": 2.188, "bond_order": 0.83, "charge": -0.35, "hydrogen_bonds_accepted": 0, "angle_from_the_leaving_atom": 92}, {"atoms": "Ge2–F7", "group": "F", "length_ang": 1.833, "bond_order": 0.52, "charge": -0.62, "hydrogen_bonds_accepted": 0, "angle_from_the_leaving_atom": 176}]}, {"point": "saddle 3", "what": "Between the two ends of its descents, Ge2–O5 breaks.", "unstable_mode_per_cm": "34i", "that_mode_mostly_changes": ["Ge2–O5"], "free_energy_at_25_C_kJ_per_mol": {"ωB97M-V": 24.0, "PBE0-D3(BJ)": 29.1, "r²SCAN-D4": 26.0, "LC-ωPBE-D3(BJ)": 31.8, "ωB97M-V in C-PCM": 28.8}, "energy_without_thermal_terms_by_ωB97M-V_kJ_per_mol": -50.2, "centre": "Ge2", "centre's_charge": 1.66, "centre's_neighbours": [{"atoms": "Ge2–O5", "group": "OH(Ge), which leaves", "length_ang": 2.87, "bond_order": 0.07, "charge": -0.8, "hydrogen_bonds_accepted": 1}, {"atoms": "Ge2–O1", "group": "OH", "length_ang": 1.76, "bond_order": 0.81, "charge": -0.84, "hydrogen_bonds_accepted": 0, "angle_from_the_leaving_atom": 73}, {"atoms": "Ge2–O3", "group": "OH", "length_ang": 1.758, "bond_order": 0.81, "charge": -0.84, "hydrogen_bonds_accepted": 1, "angle_from_the_leaving_atom": 81}, {"atoms": "Ge2–Cl4", "group": "Cl", "length_ang": 2.15, "bond_order": 0.88, "charge": -0.31, "hydrogen_bonds_accepted": 0, "angle_from_the_leaving_atom": 82}, {"atoms": "Ge2–F7", "group": "F", "length_ang": 1.762, "bond_order": 0.62, "charge": -0.57, "hydrogen_bonds_accepted": 0, "angle_from_the_leaving_atom": 173}]}, {"point": "the products' complex", "molecules": "GeH₂O₂ClF + GeH₄O + H₃O⁺ + 3 H₂O", "free_energy_at_25_C_kJ_per_mol": {"ωB97M-V": 13.8, "PBE0-D3(BJ)": 12.8, "r²SCAN-D4": 12.3, "LC-ωPBE-D3(BJ)": 18.6, "ωB97M-V in C-PCM": 21.7}, "energy_without_thermal_terms_by_ωB97M-V_kJ_per_mol": -54.5, "centre": "Ge2", "centre's_charge": 1.67, "centre's_neighbours": [{"atoms": "Ge2–O5", "group": "OH(Ge), which leaves", "length_ang": 3.611, "bond_order": 0, "charge": -0.78, "hydrogen_bonds_accepted": 2}, {"atoms": "Ge2–O1", "group": "OH", "length_ang": 1.745, "bond_order": 0.86, "charge": -0.86, "hydrogen_bonds_accepted": 0}, {"atoms": "Ge2–O3", "group": "OH", "length_ang": 1.757, "bond_order": 0.81, "charge": -0.83, "hydrogen_bonds_accepted": 1}, {"atoms": "Ge2–Cl4", "group": "Cl", "length_ang": 2.143, "bond_order": 0.91, "charge": -0.3, "hydrogen_bonds_accepted": 0}, {"atoms": "Ge2–F7", "group": "F", "length_ang": 1.77, "bond_order": 0.6, "charge": -0.55, "hydrogen_bonds_accepted": 1}]}], "barrier": {"at_25_C_kJ_per_mol": {"ωB97M-V": 37.6, "PBE0-D3(BJ)": 41.3, "r²SCAN-D4": 35.3, "LC-ωPBE-D3(BJ)": 44.5, "ωB97M-V in C-PCM": 49.5}, "range_over_the_methods_kJ_per_mol": 14.2, "that_range_as_percent_of_ωB97M-V's_barrier": 38, "by_ωB97M-V_it_runs": "from the separate reactants to saddle 1", "its_parts_by_ωB97M-V_kJ_per_mol": {"energy_in_a_vacuum": -37.7, "the_continuum": 1.0, "zero_point_energy": 15.0, "thermal_enthalpy": -2.8, "minus_T_times_entropy": 62.2}, "the_same_rise_by_the_structures'_B3LYP-D4_kJ_per_mol": 32.6}, "rates": [{"celsius": 25, "barrier_by_ωB97M-V_kJ_per_mol": 37.6, "log10_of_the_rate_per_second_with_1_mol_per_L_of_etchant_with_its_parts_together": {"ωB97M-V": 6.2, "PBE0-D3(BJ)": 5.6, "r²SCAN-D4": 6.6, "LC-ωPBE-D3(BJ)": 5.0, "ωB97M-V in C-PCM": 4.1}}, {"celsius": 80, "barrier_by_ωB97M-V_kJ_per_mol": 49.3, "log10_of_the_rate_per_second_with_1_mol_per_L_of_etchant_with_its_parts_together": {"ωB97M-V": 5.6, "PBE0-D3(BJ)": 5.0, "r²SCAN-D4": 5.9, "LC-ωPBE-D3(BJ)": 4.6, "ωB97M-V in C-PCM": 3.8}}], "other_minima": [{"point": "intermediate 3", "what": "an adduct", "molecules": "Ge₂H₆O₃ClF + H₃O⁺ + 3 H₂O", "free_energy_at_25_C_kJ_per_mol": {"ωB97M-V": 3.6, "PBE0-D3(BJ)": 12.2, "r²SCAN-D4": 5.2, "LC-ωPBE-D3(BJ)": 11.4, "ωB97M-V in C-PCM": 5.2}, "energy_without_thermal_terms_by_ωB97M-V_kJ_per_mol": -73.5, "centre": "Ge2", "centre's_charge": 1.62, "centre's_neighbours": [{"atoms": "Ge2–O5", "group": "O(Ge), which leaves", "length_ang": 1.787, "bond_order": 0.72, "charge": -0.89, "hydrogen_bonds_accepted": 1}, {"atoms": "Ge2–O1", "group": "OH₂", "length_ang": 2.005, "bond_order": 0.41, "charge": -0.69, "hydrogen_bonds_accepted": 0, "angle_from_the_leaving_atom": 90}, {"atoms": "Ge2–O3", "group": "OH", "length_ang": 1.785, "bond_order": 0.77, "charge": -0.86, "hydrogen_bonds_accepted": 0, "angle_from_the_leaving_atom": 122}, {"atoms": "Ge2–Cl4", "group": "Cl", "length_ang": 2.188, "bond_order": 0.82, "charge": -0.36, "hydrogen_bonds_accepted": 0, "angle_from_the_leaving_atom": 116}, {"atoms": "Ge2–F7", "group": "F", "length_ang": 1.839, "bond_order": 0.51, "charge": -0.61, "hydrogen_bonds_accepted": 0, "angle_from_the_leaving_atom": 93}]}], "ways_into_side_wells": [{"from": "intermediate 2", "to": "an adduct", "point": "saddle 4", "what": "Between the two ends of its descents, H25 moves from O11 to O3.", "unstable_mode_per_cm": "470i", "that_mode_mostly_changes": ["O11–H25", "O3–H25"], "free_energy_at_25_C_kJ_per_mol": {"ωB97M-V": 7.0, "PBE0-D3(BJ)": 16.3, "r²SCAN-D4": 7.5, "LC-ωPBE-D3(BJ)": 13.7, "ωB97M-V in C-PCM": 8.1}, "energy_without_thermal_terms_by_ωB97M-V_kJ_per_mol": -55.1, "centre": "Ge2", "centre's_charge": 1.63, "centre's_neighbours": [{"atoms": "Ge2–O5", "group": "OH(Ge), which leaves", "length_ang": 1.947, "bond_order": 0.46, "charge": -0.77, "hydrogen_bonds_accepted": 0}, {"atoms": "Ge2–O1", "group": "OH", "length_ang": 1.778, "bond_order": 0.78, "charge": -0.85, "hydrogen_bonds_accepted": 0, "angle_from_the_leaving_atom": 86}, {"atoms": "Ge2–O3", "group": "OH₂", "length_ang": 1.822, "bond_order": 0.64, "charge": -0.73, "hydrogen_bonds_accepted": 0, "angle_from_the_leaving_atom": 90}, {"atoms": "Ge2–Cl4", "group": "Cl", "length_ang": 2.18, "bond_order": 0.84, "charge": -0.35, "hydrogen_bonds_accepted": 0, "angle_from_the_leaving_atom": 91}, {"atoms": "Ge2–F7", "group": "F", "length_ang": 1.845, "bond_order": 0.5, "charge": -0.6, "hydrogen_bonds_accepted": 1, "angle_from_the_leaving_atom": 177}], "other_changing_bonds": [{"atoms": "O3–H25", "length_ang": 1.166, "bond_order": 0.45}, {"atoms": "O11–H25", "length_ang": 1.252, "bond_order": 0.38}]}, {"from": "an adduct", "to": "intermediate 3", "point": "saddle 5", "what": "Between the two ends of its descents, H23 moves from O5 to O10.", "unstable_mode_per_cm": "412i", "that_mode_mostly_changes": ["O5–H23", "O10–H23"], "free_energy_at_25_C_kJ_per_mol": {"ωB97M-V": 10.0, "PBE0-D3(BJ)": 17.5, "r²SCAN-D4": 9.2, "LC-ωPBE-D3(BJ)": 16.4, "ωB97M-V in C-PCM": 13.9}, "energy_without_thermal_terms_by_ωB97M-V_kJ_per_mol": -56.8, "centre": "Ge2", "centre's_charge": 1.63, "centre's_neighbours": [{"atoms": "Ge2–O5", "group": "O(Ge), which leaves", "length_ang": 1.814, "bond_order": 0.66, "charge": -0.83, "hydrogen_bonds_accepted": 1}, {"atoms": "Ge2–O1", "group": "OH₂", "length_ang": 1.954, "bond_order": 0.46, "charge": -0.7, "hydrogen_bonds_accepted": 0, "angle_from_the_leaving_atom": 91}, {"atoms": "Ge2–O3", "group": "OH", "length_ang": 1.784, "bond_order": 0.77, "charge": -0.86, "hydrogen_bonds_accepted": 0, "angle_from_the_leaving_atom": 121}, {"atoms": "Ge2–Cl4", "group": "Cl", "length_ang": 2.186, "bond_order": 0.82, "charge": -0.36, "hydrogen_bonds_accepted": 0, "angle_from_the_leaving_atom": 116}, {"atoms": "Ge2–F7", "group": "F", "length_ang": 1.84, "bond_order": 0.5, "charge": -0.61, "hydrogen_bonds_accepted": 0, "angle_from_the_leaving_atom": 90}], "other_changing_bonds": [{"atoms": "O5–H23", "length_ang": 1.251, "bond_order": 0.37}, {"atoms": "O10–H23", "length_ang": 1.169, "bond_order": 0.46}]}], "net_reaction": {"about": "That bond's reaction with the neutral reagent, between separate molecules in the continuum with no explicit water, each at 1 mol/L but for water, which is pure. Against eight measured equilibria, ωB97M-V's net reactions are 28 kJ/mol (109%) too favourable for the four in which HF replaces a borate's OH, and 6 (47%) off on average for the rest. Against the NBS tables (Wagman et al., J. Phys. Chem. Ref. Data 11, Suppl. 2, 1982), ωB97M-V in SMD hydrates a lone HF 14 kJ/mol (43%) too weakly, and a water 4 kJ/mol (16%) too strongly, which by itself makes the side with HF too high.", "smiles": "F + [OH][Ge]([OH])([Cl])[O][GeH3] >> [OH][GeH3] + [OH][Ge]([OH])([F])[Cl]", "free_energy_at_25_C_kJ_per_mol": {"ωB97M-V": -18.7, "PBE0-D3(BJ)": -17.5, "r²SCAN-D4": -21.9, "LC-ωPBE-D3(BJ)": -17.2, "CCSD(T)": -13.1, "ωB97M-V in C-PCM": -14.1}, "energy_without_thermal_terms_by_ωB97M-V_kJ_per_mol": -10.3}, "other_saddles_or_held_points": {"about": "These are the structures' own B3LYP-D4 energies, with no thermal terms, above the reactants' complex. None is on the paths above.", "list": [{"between": ["the reactants' complex", "intermediate 3"], "is_a_saddle": true, "energy_kJ_per_mol": 33.2, "changing_bonds_ang": ["Ge–F 2.30", "F–H 1.28", "O–H 1.10"]}, {"between": ["the reactants' complex", "intermediate 2"], "is_a_saddle": true, "energy_kJ_per_mol": 33.5, "changing_bonds_ang": ["Ge–F 2.34", "O–H 1.47", "F–H 1.19", "O–H 1.17", "O–H 1.05"]}]}, "starts_in_the_search": 9813, "series": ["Ge–OGeH₃, with OH or Cl on the centre, in which what changes is the number of Cl groups on the centre", "GeCl(OH)₂–OGeH₃ with each etchant"], "structures_ang": {"the separate cluster": ["O -0.994 -0.337 2.290", "Ge -0.953 -0.440 0.524", "O -1.861 -1.930 0.244", "Cl -1.999 1.265 -0.340", "O 0.660 -0.528 -0.144", "Ge 1.703 0.729 -0.987", "H -0.511 0.433 2.636", "H -1.885 -2.186 -0.693", "H 1.731 1.970 -0.084", "H 1.052 1.004 -2.349", "H 3.057 0.020 -1.094"], "the reactants' complex": ["O -0.644 -1.801 -0.542", "Ge -0.444 -0.434 -1.650", "O -1.928 0.538 -1.821", "Cl 0.163 -1.299 -3.523", "O 0.774 0.678 -1.039", "Ge 0.982 2.495 -1.365", "F -1.673 -0.706 1.782", "O -2.655 1.196 0.749", "O 0.761 -0.122 2.894", "O 1.813 -2.841 0.257", "O 2.242 -0.386 0.839", "H -1.014 -1.504 0.323", "H -2.652 0.071 -2.273", "H -0.129 3.190 -0.573", "H 2.389 2.753 -0.822", "H 0.851 2.666 -2.882", "H 0.748 0.777 3.261", "H -2.513 1.064 -0.222", "H 1.679 -0.247 1.695", "H -3.617 1.229 0.883", "H -0.150 -0.286 2.565", "H -2.141 0.147 1.344", "H 2.336 -3.196 -0.480", "H 0.917 -2.667 -0.112", "H 1.730 0.076 0.099", "H 2.177 -1.390 0.616"], "saddle 1": ["O -1.644 -0.449 1.159", "Ge -1.726 1.144 0.332", "O -3.064 1.438 -0.796", "Cl -2.401 2.355 2.034", "O -0.160 1.857 -0.057", "Ge 0.188 3.164 -1.313", "F -1.203 -0.352 -1.470", "O 0.923 -1.357 -1.319", "O 0.668 -1.263 2.064", "O 0.777 -3.374 0.511", "O 1.940 0.325 0.521", "H -1.739 -1.148 0.487", "H -2.913 0.917 -1.604", "H 1.691 3.391 -1.130", "H -0.182 2.575 -2.679", "H -0.672 4.374 -0.928", "H 0.739 -2.146 1.576", "H 1.472 -0.740 -0.765", "H 1.295 -0.624 1.560", "H 0.839 -2.178 -0.765", "H -0.259 -0.917 1.835", "H -0.124 -0.868 -1.402", "H 1.540 -3.972 0.577", "H -0.008 -3.946 0.530", "H 1.242 1.016 0.360", "H 2.782 0.779 0.680"], "intermediate 1": ["O 1.019 1.737 0.798", "Ge 0.617 1.520 -0.962", "O 1.457 2.418 -2.261", "Cl -1.023 3.229 -0.773", "O -0.601 0.265 -1.366", "Ge -2.075 0.415 -2.472", "F 1.980 0.271 -1.035", "O 1.984 -1.882 0.486", "O 1.181 -0.271 2.362", "O -1.319 -1.117 2.408", "O -0.578 -1.874 -0.022", "H 0.470 2.435 1.193", "H 0.985 3.242 -2.463", "H -2.223 -1.019 -2.995", "H -1.709 1.426 -3.563", "H -3.254 0.853 -1.598", "H 2.206 -1.176 -0.167", "H 0.397 -2.068 0.147", "H 2.670 -2.566 0.440", "H 1.602 -0.978 1.774", "H 0.229 -0.571 2.507", "H 1.124 0.567 1.760", "H -1.996 -0.421 2.459", "H -1.583 -1.793 3.054", "H -0.591 -0.995 -0.586", "H -0.968 -1.646 0.876"], "saddle 2": ["O -3.012 0.699 1.831", "Ge -1.310 0.450 1.339", "O -0.046 1.750 1.349", "Cl -0.772 -0.169 3.501", "O -0.794 -1.162 0.659", "Ge -0.908 -2.865 1.425", "F -1.724 0.986 -0.396", "O 0.260 -1.204 -1.512", "O 2.729 -0.300 -1.036", "O -0.266 2.063 -2.378", "O 1.575 2.036 -0.638", "H -3.528 0.991 1.060", "H 0.404 1.794 2.209", "H 0.342 -3.039 2.289", "H -2.225 -2.875 2.199", "H -0.911 -3.741 0.169", "H -0.282 -1.169 -0.445", "H 0.254 -2.118 -1.842", "H 0.986 1.918 0.187", "H 1.216 -0.945 -1.382", "H 3.378 -0.334 -1.759", "H 3.171 -0.695 -0.266", "H -0.582 2.947 -2.620", "H -0.935 1.700 -1.753", "H 2.082 1.175 -0.768", "H 0.898 2.108 -1.422"], "intermediate 2": ["O 0.925 -0.386 1.796", "Ge 0.254 1.277 1.589", "O -1.488 1.578 1.277", "Cl 1.674 2.935 1.443", "O 0.365 0.933 -0.331", "Ge -0.605 1.728 -1.726", "F 0.057 1.493 3.399", "O 0.492 -2.188 -1.836", "O -0.521 -2.147 0.505", "O 2.470 -0.342 -1.259", "O -2.683 -0.790 0.452", "H 1.055 -0.589 2.738", "H -1.929 1.911 2.076", "H -0.717 3.199 -1.328", "H -1.932 0.975 -1.765", "H 0.306 1.466 -2.927", "H 1.208 0.484 -0.643", "H 0.828 -3.059 -2.098", "H 1.284 -1.609 -1.748", "H -0.132 -2.200 -0.451", "H -1.426 -1.649 0.464", "H 0.090 -1.537 1.032", "H 2.975 0.124 -1.945", "H 3.123 -0.620 -0.596", "H -2.359 0.095 0.750", "H -3.313 -1.078 1.131"], "saddle 3": ["O 1.281 0.018 -2.657", "Ge 2.262 -0.522 -1.300", "O 2.185 0.392 0.200", "Cl 2.390 -2.653 -1.044", "O -0.474 -1.022 -0.593", "Ge -1.551 -2.361 -1.268", "F 3.861 -0.082 -1.897", "O -1.686 1.159 2.338", "O 0.411 -0.628 1.937", "O -1.327 1.362 -0.263", "O 0.815 2.743 -0.416", "H -1.572 1.974 2.855", "H -0.251 -1.149 0.360", "H -1.428 -2.167 -2.782", "H -2.968 -2.096 -0.739", "H -0.965 -3.686 -0.768", "H 0.673 -1.183 2.686", "H -2.531 0.781 2.634", "H 1.571 0.015 0.893", "H -1.554 1.342 0.719", "H -0.283 -0.011 2.263", "H 1.448 2.051 -0.119", "H -1.015 0.402 -0.484", "H -0.496 1.970 -0.346", "H 0.337 -0.101 -2.454", "H 0.866 3.451 0.245"], "the products' complex": ["O 1.047 -1.061 -1.495", "Ge 2.310 -0.423 -0.474", "O 1.980 -0.289 1.246", "Cl 4.143 -1.456 -0.878", "O -1.268 -0.833 -0.200", "Ge -2.793 -1.612 -0.892", "F 2.659 1.240 -0.966", "O 0.566 1.997 1.951", "O -0.074 -1.825 2.046", "O -1.047 1.713 -0.018", "O 0.328 2.495 -2.057", "H 1.199 1.264 1.770", "H -0.967 -1.232 0.654", "H -3.027 -0.808 -2.173", "H -3.897 -1.428 0.157", "H -2.449 -3.085 -1.146", "H 0.060 -2.787 2.074", "H 1.090 2.812 1.905", "H 1.270 -0.920 1.560", "H -0.418 1.876 0.781", "H -0.424 -1.587 2.921", "H 0.060 2.073 -2.890", "H -1.174 0.696 -0.088", "H -0.540 2.014 -0.854", "H 0.145 -0.981 -1.063", "H 1.219 2.146 -1.871"], "intermediate 3": ["O 0.124 0.079 -1.686", "Ge -1.644 0.719 -0.988", "O -2.287 -0.685 -1.883", "Cl -1.261 2.636 -1.970", "O -1.050 0.566 0.691", "Ge -2.100 0.750 2.205", "F -3.321 1.241 -0.443", "O 2.193 -1.734 1.277", "O 0.646 -2.400 -0.895", "O 1.431 0.683 1.261", "O 2.278 1.592 -1.066", "H 0.919 0.649 -1.510", "H -3.252 -0.727 -1.775", "H -2.587 2.201 2.262", "H -3.230 -0.279 2.101", "H -1.088 0.419 3.309", "H 0.348 -0.858 -1.402", "H 1.653 -2.110 0.541", "H 1.936 -2.225 2.074", "H 1.761 -0.300 1.320", "H -0.191 -2.841 -0.674", "H 1.056 -2.959 -1.576", "H 1.874 1.091 0.459", "H 0.428 0.640 1.021", "H 2.225 2.547 -1.241", "H 3.140 1.305 -1.412"], "saddle 4": ["O 1.511 2.031 -1.218", "Ge 0.600 0.513 -1.056", "O -0.859 0.416 0.031", "Cl 1.204 -1.351 -2.012", "O 1.765 0.150 0.461", "Ge 2.522 1.415 1.637", "F -0.511 0.952 -2.463", "O -0.614 -0.449 2.449", "O 1.455 -2.146 1.710", "O -2.573 -0.653 -3.251", "O -3.068 -0.241 -0.702", "H 1.141 2.582 -1.927", "H -0.733 0.084 0.991", "H 3.746 1.944 0.891", "H 2.847 0.543 2.850", "H 1.417 2.444 1.870", "H -1.788 -0.067 -3.200", "H 1.678 -0.760 0.880", "H -1.437 -0.862 2.751", "H 0.039 -1.179 2.371", "H 1.263 -2.929 1.169", "H 2.195 -2.399 2.285", "H -3.164 -0.237 -3.898", "H -3.016 -0.415 -1.693", "H -1.923 0.122 -0.345", "H -3.695 0.491 -0.581"], "saddle 5": ["O 0.127 0.355 -1.844", "Ge -1.581 0.942 -1.099", "O -2.288 -0.417 -2.012", "Cl -1.260 2.920 -1.973", "O -0.963 0.710 0.591", "Ge -1.988 0.931 2.145", "F -3.220 1.436 -0.423", "O 1.772 -2.262 1.027", "O 0.679 -2.144 -1.526", "O 1.352 0.310 1.166", "O 2.259 1.683 -1.146", "H 0.956 0.890 -1.616", "H -3.247 -0.457 -1.859", "H -2.410 2.399 2.191", "H -3.139 -0.069 2.047", "H -0.947 0.563 3.209", "H 0.338 -0.635 -1.703", "H 1.307 -2.792 1.696", "H 2.701 -2.542 1.074", "H 1.540 -0.685 1.167", "H -0.133 -2.674 -1.563", "H 1.043 -2.285 -0.622", "H 0.243 0.496 0.848", "H 1.475 0.629 2.077", "H 3.065 1.393 -1.603", "H 2.318 1.304 -0.248"]}, "run_times": ["search by a learned potential (OrbMol-v2) plus a model of solvation (26 atoms): 698 s on 32 vCPUs (AMD EPYC).", "convergence of saddles, with the descents to their ends, by B3LYP-D4 in C-PCM water, in PySCF, 7 runs (26 atoms): 352 to 1,055 s each on 8 vCPUs (AMD EPYC, Intel Xeon).", "relaxation of the lowest candidates by B3LYP-D4 in C-PCM water, in PySCF, 6 runs (26 atoms): 191 to 575 s each on 8 vCPUs (AMD EPYC, Intel Xeon).", "vibrations by B3LYP-D4 in C-PCM water, in PySCF, 12 runs (26 atoms): 418 to 888 s each on 32 vCPUs (AMD EPYC, Intel Xeon).", "def2-TZVPD single points in PySCF, in four functionals in SMD water, and in ωB97M-V also in C-PCM and a vacuum, 14 runs (26 atoms): 557 to 804 s each on 8 vCPUs (AMD EPYC, Intel Xeon).", "search by a learned potential (OrbMol-v2) plus a model of solvation, 3 runs (11 to 15 atoms): 62 to 392 s each on 16 vCPUs (AMD EPYC, Intel Xeon).", "relaxation of the lowest candidates by B3LYP-D4 in C-PCM water, in PySCF, 9 runs (2 to 15 atoms): 12 to 314 s each on 4 vCPUs (AMD EPYC, Intel Xeon).", "vibrations by B3LYP-D4 in C-PCM water, in PySCF (11 atoms): 120 s on 16 vCPUs (Intel Xeon).", "vibrations by B3LYP-D4 in C-PCM water, in PySCF, 4 runs (2 to 15 atoms): 7 to 311 s each on 4 vCPUs (AMD EPYC).", "search by a learned potential (OrbMol-v2) plus a model of solvation, 3 runs (2 to 7 atoms): 11 to 111 s each on 4 vCPUs (AMD EPYC).", "def2-TZVPD single points in PySCF, in four functionals in SMD water, and in ωB97M-V also in C-PCM and a vacuum, 5 runs (2 to 15 atoms): 11 to 196 s each on 4 vCPUs (AMD EPYC)."]}